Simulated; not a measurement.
{"material": "amorphous Be₀.₅Ta₀.₅O₁.₅N₀.₁₇ on GaN", "family": "amorphous insulators on GaN and silicon carbide", "design": {"channel": "GaN", "host": "Be", "guest": "Ta", "share": 0.5, "nitrogen": 0.1}, "what": "one periodic stack of amorphous Be₀.₅Ta₀.₅O₁.₅N₀.₁₇ and GaN(0001), with two interfaces", "formula": "Be22Ga120Ta22H18N128O74", "method": "Quenched from the melt with the learned potential PET-MAD, and partly relaxed in r²SCAN with the channel's inner planes held. The barriers use this stack's line-up, HSE06 edges for the channel, and dielectric-dependent PBE0 edges for the vibrating glass. The channel is two mirrored halves, whose backs are capped with hydrogen and face each other across a gap.", "check_against_measurements": {"summary": "Barriers for holes were compared with 18 photoemission values from three groups, mostly of simple oxides on GaN. A change of insulator within one group's values was 0.63 eV off, against 1.03 eV for predicting no change, but among the metal oxides alone it was hardly better than predicting no change. Barriers for electrons failed the same check (1.6 eV off, no better than no change), and oxynitrides, the interface's own dipole and the other properties are unchecked.", "properties": {"barrier for holes": {"bar": "missed, with an error in a change of 0.63 eV, where 0.5 was allowed and predicting no change gives 1.03", "least_change_taken_as_resolved": "0.65 eV"}}, "failed": {"barrier for electrons": "an error in a change of 1.63 eV, against a bar of 0.50 and 1.60 for predicting no change"}}, "known_limit": "Against 12 measured cases on GaN and SiC, ten of this method's conduction edges were within about 0.8 eV, as often high as low. MgO's was about 3 eV too low, and that of an oxide of Al and Ti 1.5 eV too high. So a change in the barrier for electrons between insulators was no better than predicting none.", "caveats": ["By our own rule, a cell is partly crystallised if its cations' strongest Bragg peak is over half a perfect crystal's. Glassy ones have 0.15 to 0.4 of it, and some lie between.", "The hybrid's gaps of these glasses can miss those of real films by about 2 eV either way. Silica's is 9.9 eV against a measured 8.9 (Afanas'ev and Stesmans, 2000), and MgO's barriers on GaN are 2.3 eV for holes and 0.1 for electrons, against a measured 1.2 and 2.8 (Supardan and colleagues, 2019)."], "against_photoemission": "This very pair wasn't compared. In the check's Ta₂O₅ on GaN, the insulator's conduction edge over the channel's valence edge is 0.78 eV above one group's measured value, and the barrier for holes is 0.44 eV above one group's measured value. Nitrogen moves the valence edge, and this design may miss by another amount.", "quench_ps": 13.8, "partly_crystallised": false, "strongest_bragg_peak_of_the_cations": 0.235, "barriers_ev": {"electrons": 1.396, "holes": 0.751}, "r2scan_gap_at_one_k_point_ev": 2.038, "largest_force_left_ev_angstrom": 0.097, "structure_from_learned_potential": {"lattice_angstrom": [[9.567, 5.524, 0.0], [-9.567, 5.524, 0.0], [0.0, 0.0, 45.846]], "sites_fractional": [["Ga", 0.0013, 0.5042, 0.6119], ["Ga", 0.1597, 0.8324, 0.611], ["Ga", 0.0054, 0.0215, 0.6116], ["Ga", 0.1619, 0.3286, 0.6144], ["Ga", 0.3325, 0.6701, 0.6111], ["Ga", 0.339, 0.1639, 0.6117], ["Ga", 0.4932, 0.4884, 0.6125], ["Ga", 0.6648, 0.8358, 0.6108], ["Ga", 0.5026, 0.0022, 0.6091], ["Ga", 0.6695, 0.3392, 0.6115], ["Ga", 0.8357, 0.6838, 0.6124], ["Ga", 0.84, 0.1695, 0.6124], ["N", 0.1643, 0.6683, 0.5975], ["N", 0.3313, 0.9945, 0.5978], ["N", 0.1808, 0.1739, 0.5971], ["N", 0.3307, 0.4996, 0.5993], ["N", 0.4993, 0.8321, 0.5965], ["N", 0.502, 0.3308, 0.5967], ["N", 0.6593, 0.6633, 0.5995], ["N", 0.8307, 0.001, 0.5972], ["N", 0.6711, 0.1714, 0.5976], ["N", 0.8378, 0.5133, 0.5993], ["N", 0.0011, 0.8475, 0.5976], ["N", 0.0007, 0.3377, 0.5981], ["Ga", 0.1662, 0.6666, 0.5551], ["Ga", 0.3327, 0.9994, 0.5551], ["Ga", 0.169, 0.168, 0.5552], ["Ga", 0.3327, 0.4993, 0.5562], ["Ga", 0.4998, 0.8326, 0.5546], ["Ga", 0.5, 0.3327, 0.5549], ["Ga", 0.6652, 0.6655, 0.5559], ["Ga", 0.8332, 0.0004, 0.555], ["Ga", 0.6679, 0.1678, 0.5553], ["Ga", 0.8342, 0.502, 0.5559], ["Ga", 0.0001, 0.8355, 0.5553], ["Ga", 0.0004, 0.3336, 0.5556], ["N", 0.0, 0.5, 0.5414], ["N", 0.1667, 0.8333, 0.5414], ["N", 0.0, 0.0, 0.5414], ["N", 0.1667, 0.3333, 0.5414], ["N", 0.3333, 0.6667, 0.5414], ["N", 0.3333, 0.1667, 0.5414], ["N", 0.5, 0.5, 0.5414], ["N", 0.6667, 0.8333, 0.5414], ["N", 0.5, 0.0, 0.5414], ["N", 0.6667, 0.3333, 0.5414], ["N", 0.8333, 0.6667, 0.5414], ["N", 0.8333, 0.1667, 0.5414], ["Ga", 0.0, 0.5, 0.4987], ["Ga", 0.1667, 0.8333, 0.4987], ["Ga", 0.0, 0.0, 0.4987], ["Ga", 0.1667, 0.3333, 0.4987], ["Ga", 0.3333, 0.6667, 0.4987], ["Ga", 0.3333, 0.1667, 0.4987], ["Ga", 0.5, 0.5, 0.4987], ["Ga", 0.6667, 0.8333, 0.4987], ["Ga", 0.5, 0.0, 0.4987], ["Ga", 0.6667, 0.3333, 0.4987], ["Ga", 0.8333, 0.6667, 0.4987], ["Ga", 0.8333, 0.1667, 0.4987], ["N", 0.1667, 0.6667, 0.4847], ["N", 0.3333, 1.0, 0.4847], ["N", 0.1667, 0.1667, 0.4847], ["N", 0.3333, 0.5, 0.4847], ["N", 0.5, 0.8333, 0.4847], ["N", 0.5, 0.3333, 0.4847], ["N", 0.6667, 0.6667, 0.4847], ["N", 0.8333, 1.0, 0.4847], ["N", 0.6667, 0.1667, 0.4847], ["N", 0.8333, 0.5, 0.4847], ["N", 0.0, 0.8333, 0.4847], ["N", 1.0, 0.3333, 0.4847], ["Ga", 0.1667, 0.6667, 0.442], ["Ga", 0.3333, 1.0, 0.442], ["Ga", 0.1667, 0.1667, 0.442], ["Ga", 0.3333, 0.5, 0.442], ["Ga", 0.5, 0.8333, 0.442], ["Ga", 0.5, 0.3333, 0.442], ["Ga", 0.6667, 0.6667, 0.442], ["Ga", 0.8333, 1.0, 0.442], ["Ga", 0.6667, 0.1667, 0.442], ["Ga", 0.8333, 0.5, 0.442], ["Ga", 0.0, 0.8333, 0.442], ["Ga", 1.0, 0.3333, 0.442], ["N", 0.0, 0.5, 0.4281], ["N", 0.1667, 0.8333, 0.4281], ["N", 0.0, 0.0, 0.4281], ["N", 0.1667, 0.3333, 0.4281], ["N", 0.3333, 0.6667, 0.4281], ["N", 0.3333, 0.1667, 0.4281], ["N", 0.5, 0.5, 0.4281], ["N", 0.6667, 0.8333, 0.4281], ["N", 0.5, 0.0, 0.4281], ["N", 0.6667, 0.3333, 0.4281], ["N", 0.8333, 0.6667, 0.4281], ["N", 0.8333, 0.1667, 0.4281], ["Ga", 0.0, 0.5, 0.3854], ["Ga", 0.1667, 0.8333, 0.3854], ["Ga", 0.0, 0.0, 0.3854], ["Ga", 0.1667, 0.3333, 0.3854], ["Ga", 0.3333, 0.6667, 0.3854], ["Ga", 0.3333, 0.1667, 0.3854], ["Ga", 0.5, 0.5, 0.3854], ["Ga", 0.6667, 0.8333, 0.3854], ["Ga", 0.5, 0.0, 0.3854], ["Ga", 0.6667, 0.3333, 0.3854], ["Ga", 0.8333, 0.6667, 0.3854], ["Ga", 0.8333, 0.1667, 0.3854], ["N", 0.1667, 0.6667, 0.3714], ["N", 0.3333, 1.0, 0.3714], ["N", 0.1667, 0.1667, 0.3714], ["N", 0.3333, 0.5, 0.3714], ["N", 0.5, 0.8333, 0.3714], ["N", 0.5, 0.3333, 0.3714], ["N", 0.6667, 0.6667, 0.3714], ["N", 0.8333, 1.0, 0.3714], ["N", 0.6667, 0.1667, 0.3714], ["N", 0.8333, 0.5, 0.3714], ["N", 0.0, 0.8333, 0.3714], ["N", 1.0, 0.3333, 0.3714], ["H", 0.3333, 1.0, 0.3492], ["H", 0.1667, 0.1667, 0.3492], ["H", 0.3333, 0.5, 0.3492], ["H", 0.5, 0.8333, 0.3492], ["H", 0.6667, 0.6667, 0.3492], ["H", 0.6667, 0.1667, 0.3492], ["H", 0.8333, 0.5, 0.3492], ["H", 0.0, 0.8333, 0.3492], ["H", 1.0, 0.3333, 0.3492], ["Ga", 0.9996, 0.4949, 0.9989], ["Ga", 0.1627, 0.8279, 0.9998], ["Ga", 0.0044, 0.9965, 0.9993], ["Ga", 0.1637, 0.3289, 0.0006], ["Ga", 0.3336, 0.6687, 0.0015], ["Ga", 0.3341, 0.1664, 0.0005], ["Ga", 0.5012, 0.4966, 0.0034], ["Ga", 0.6649, 0.8273, 0.0007], ["Ga", 0.501, 0.9961, 0.9996], ["Ga", 0.6638, 0.3275, 0.0007], ["Ga", 0.8318, 0.6639, 0.001], ["Ga", 0.8321, 0.1656, 1.0], ["N", 0.163, 0.662, 0.0142], ["N", 0.3327, 0.996, 0.0125], ["N", 0.166, 0.1642, 0.0145], ["N", 0.3315, 0.4985, 0.0132], ["N", 0.5021, 0.8328, 0.0151], ["N", 0.4999, 0.3284, 0.0159], ["N", 0.6674, 0.6654, 0.0154], ["N", 0.835, 0.9972, 0.0118], ["N", 0.665, 0.162, 0.0145], ["N", 0.8325, 0.4952, 0.013], ["N", 0.0002, 0.8314, 0.0148], ["N", 0.9984, 0.3298, 0.0145], ["Ga", 0.1655, 0.6659, 0.0566], ["Ga", 0.3334, 0.9994, 0.056], ["Ga", 0.1665, 0.1661, 0.0567], ["Ga", 0.3326, 0.4997, 0.0567], ["Ga", 0.5006, 0.8339, 0.0571], ["Ga", 0.5001, 0.332, 0.0575], ["Ga", 0.6675, 0.6672, 0.0574], ["Ga", 0.8341, 0.9999, 0.0559], ["Ga", 0.6664, 0.166, 0.0567], ["Ga", 0.8335, 0.4992, 0.0562], ["Ga", 0.0005, 0.8336, 0.0568], ["Ga", 0.9997, 0.3332, 0.0567], ["N", 0.0, 0.5, 0.0706], ["N", 0.1667, 0.8333, 0.0706], ["N", 0.0, 0.0, 0.0706], ["N", 0.1667, 0.3333, 0.0706], ["N", 0.3333, 0.6667, 0.0706], ["N", 0.3333, 0.1667, 0.0706], ["N", 0.5, 0.5, 0.0706], ["N", 0.6667, 0.8333, 0.0706], ["N", 0.5, 0.0, 0.0706], ["N", 0.6667, 0.3333, 0.0706], ["N", 0.8333, 0.6667, 0.0706], ["N", 0.8333, 0.1667, 0.0706], ["Ga", 0.0, 0.5, 0.1133], ["Ga", 0.1667, 0.8333, 0.1133], ["Ga", 0.0, 0.0, 0.1133], ["Ga", 0.1667, 0.3333, 0.1133], ["Ga", 0.3333, 0.6667, 0.1133], ["Ga", 0.3333, 0.1667, 0.1133], ["Ga", 0.5, 0.5, 0.1133], ["Ga", 0.6667, 0.8333, 0.1133], ["Ga", 0.5, 0.0, 0.1133], ["Ga", 0.6667, 0.3333, 0.1133], ["Ga", 0.8333, 0.6667, 0.1133], ["Ga", 0.8333, 0.1667, 0.1133], ["N", 0.1667, 0.6667, 0.1273], ["N", 0.3333, 1.0, 0.1273], ["N", 0.1667, 0.1667, 0.1273], ["N", 0.3333, 0.5, 0.1273], ["N", 0.5, 0.8333, 0.1273], ["N", 0.5, 0.3333, 0.1273], ["N", 0.6667, 0.6667, 0.1273], ["N", 0.8333, 1.0, 0.1273], ["N", 0.6667, 0.1667, 0.1273], ["N", 0.8333, 0.5, 0.1273], ["N", 0.0, 0.8333, 0.1273], ["N", 1.0, 0.3333, 0.1273], ["Ga", 0.1667, 0.6667, 0.17], ["Ga", 0.3333, 1.0, 0.17], ["Ga", 0.1667, 0.1667, 0.17], ["Ga", 0.3333, 0.5, 0.17], ["Ga", 0.5, 0.8333, 0.17], ["Ga", 0.5, 0.3333, 0.17], ["Ga", 0.6667, 0.6667, 0.17], ["Ga", 0.8333, 1.0, 0.17], ["Ga", 0.6667, 0.1667, 0.17], ["Ga", 0.8333, 0.5, 0.17], ["Ga", 0.0, 0.8333, 0.17], ["Ga", 1.0, 0.3333, 0.17], ["N", 0.0, 0.5, 0.1839], ["N", 0.1667, 0.8333, 0.1839], ["N", 0.0, 0.0, 0.1839], ["N", 0.1667, 0.3333, 0.1839], ["N", 0.3333, 0.6667, 0.1839], ["N", 0.3333, 0.1667, 0.1839], ["N", 0.5, 0.5, 0.1839], ["N", 0.6667, 0.8333, 0.1839], ["N", 0.5, 0.0, 0.1839], ["N", 0.6667, 0.3333, 0.1839], ["N", 0.8333, 0.6667, 0.1839], ["N", 0.8333, 0.1667, 0.1839], ["Ga", 0.0, 0.5, 0.2266], ["Ga", 0.1667, 0.8333, 0.2266], ["Ga", 0.0, 0.0, 0.2266], ["Ga", 0.1667, 0.3333, 0.2266], ["Ga", 0.3333, 0.6667, 0.2266], ["Ga", 0.3333, 0.1667, 0.2266], ["Ga", 0.5, 0.5, 0.2266], ["Ga", 0.6667, 0.8333, 0.2266], ["Ga", 0.5, 0.0, 0.2266], ["Ga", 0.6667, 0.3333, 0.2266], ["Ga", 0.8333, 0.6667, 0.2266], ["Ga", 0.8333, 0.1667, 0.2266], ["N", 0.1667, 0.6667, 0.2406], ["N", 0.3333, 1.0, 0.2406], ["N", 0.1667, 0.1667, 0.2406], ["N", 0.3333, 0.5, 0.2406], ["N", 0.5, 0.8333, 0.2406], ["N", 0.5, 0.3333, 0.2406], ["N", 0.6667, 0.6667, 0.2406], ["N", 0.8333, 1.0, 0.2406], ["N", 0.6667, 0.1667, 0.2406], ["N", 0.8333, 0.5, 0.2406], ["N", 0.0, 0.8333, 0.2406], ["N", 1.0, 0.3333, 0.2406], ["H", 0.3333, 1.0, 0.2628], ["H", 0.1667, 0.1667, 0.2628], ["H", 0.3333, 0.5, 0.2628], ["H", 0.5, 0.8333, 0.2628], ["H", 0.6667, 0.6667, 0.2628], ["H", 0.6667, 0.1667, 0.2628], ["H", 0.8333, 0.5, 0.2628], ["H", 0.0, 0.8333, 0.2628], ["H", 1.0, 0.3333, 0.2628], ["O", 0.5139, 0.9725, 0.6485], ["O", 0.4441, 0.5651, 0.7618], ["N", 0.8429, 0.9035, 0.877], ["O", 0.342, 0.7219, 0.9629], ["O", 0.5556, 0.403, 0.8286], ["Ta", 0.4078, 0.7333, 0.8305], ["Ta", 0.0799, 0.5936, 0.793], ["Be", 0.7517, 0.1437, 0.8222], ["O", 0.125, 0.6659, 0.7523], ["O", 0.6324, 0.477, 0.7264], ["O", 0.3284, 0.4285, 0.8703], ["O", 0.4418, 0.568, 0.8207], ["Be", 0.2937, 0.6388, 0.8997], ["Ta", 0.1679, 0.153, 0.9343], ["N", 0.6541, 0.9895, 0.9121], ["O", 0.335, 0.1978, 0.9611], ["O", 0.4381, 0.6478, 0.9116], ["Be", 0.8067, 0.6436, 0.9312], ["O", 0.9213, 0.9043, 0.7099], ["O", 0.0559, 0.5674, 0.8329], ["O", 0.7153, 0.0647, 0.7918], ["O", 0.8006, 0.0935, 0.8497], ["Ta", 0.5809, 0.2905, 0.8014], ["O", 0.6355, 0.2947, 0.9603], ["O", 0.5271, 0.7839, 0.789], ["O", 0.9781, 0.7001, 0.7922], ["O", 0.2279, 0.0659, 0.909], ["O", 0.5317, 0.4856, 0.965], ["O", 0.9806, 0.4121, 0.7814], ["O", 0.6272, 0.7996, 0.9606], ["Be", 0.5399, 0.6296, 0.792], ["Ta", 0.2793, 0.9976, 0.8354], ["Be", 0.7546, 0.919, 0.8425], ["O", 0.1879, 0.5842, 0.6988], ["Be", 0.1315, 0.6401, 0.8597], ["O", 0.8654, 0.6218, 0.6927], ["O", 0.0341, 0.2069, 0.6984], ["Be", 0.7639, 0.8426, 0.7176], ["Ta", 0.5231, 0.3657, 0.9365], ["O", 0.6849, 0.7126, 0.6976], ["Ta", 0.6139, 0.2719, 0.7314], ["O", 0.3974, 0.4841, 0.701], ["Be", 0.3933, 0.8417, 0.6633], ["O", 0.0464, 0.9892, 0.9589], ["Ta", 0.8368, 0.059, 0.8896], ["O", 0.3688, 0.9047, 0.6924], ["Be", 0.828, 0.3338, 0.7871], ["O", 0.8225, 0.1887, 0.9601], ["O", 0.2857, 0.6588, 0.8649], ["Ta", 0.0188, 0.342, 0.9323], ["Be", 0.7228, 0.776, 0.6666], ["O", 0.6814, 0.6307, 0.7907], ["Ta", 0.8159, 0.339, 0.6701], ["O", 0.2708, 0.6298, 0.7934], ["Be", 0.6616, 0.0027, 0.6559], ["Ta", 0.5114, 0.8155, 0.9345], ["O", 0.4616, 0.4248, 0.6512], ["Ta", 0.3702, 0.3722, 0.8368], ["O", 0.7123, 0.9197, 0.737], ["O", 0.477, 0.1149, 0.8143], ["N", 0.0846, 0.9052, 0.8447], ["O", 0.2035, 0.404, 0.6574], ["Be", 0.1787, 0.5428, 0.6658], ["O", 0.2457, 0.2866, 0.7381], ["O", 0.329, 0.8506, 0.8246], ["O", 0.0042, 0.4761, 0.6533], ["Ta", 0.2381, 0.7371, 0.7209], ["Be", 0.3879, 0.676, 0.769], ["O", 0.3057, 0.7812, 0.9154], ["Be", 0.356, 0.4437, 0.6696], ["O", 0.8448, 0.7723, 0.6495], ["O", 0.9398, 0.7706, 0.916], ["O", 0.3736, 0.1481, 0.6514], ["N", 0.0143, 0.1671, 0.9122], ["O", 0.7516, 0.2842, 0.817], ["Be", 0.7232, 0.5954, 0.7049], ["N", 0.6689, 0.3505, 0.6527], ["O", 0.8325, 0.891, 0.8168], ["Ta", 0.6668, 0.1569, 0.9331], ["O", 0.5183, 0.1896, 0.9132], ["Be", 0.0789, 0.2485, 0.6672], ["O", 0.0448, 0.0741, 0.7598], ["O", 0.5598, 0.0828, 0.7448], ["O", 0.0981, 0.7264, 0.8808], ["O", 0.5833, 0.8389, 0.8451], ["O", 0.7214, 0.3529, 0.7687], ["Ta", 0.4383, 0.4316, 0.7357], ["Be", 0.5027, 0.3027, 0.6638], ["Ta", 0.9539, 0.8001, 0.8737], ["O", 0.1075, 0.8014, 0.6501], ["O", 0.821, 0.656, 0.8492], ["O", 0.023, 0.1608, 0.6394], ["O", 0.3249, 0.1845, 0.8488], ["Be", 0.0063, 0.8186, 0.9485], ["O", 0.3454, 0.9751, 0.8753], ["Be", 0.2374, 0.7559, 0.9465], ["O", 0.4058, 0.7864, 0.7439], ["Ta", 0.8451, 0.7333, 0.8109], ["O", 0.1421, 0.8055, 0.9592], ["O", 0.8379, 0.2762, 0.9102], ["Ta", 0.0797, 0.0924, 0.7195], ["Ta", 0.6029, 0.9499, 0.7624], ["O", 0.5284, 0.9962, 0.9587], ["O", 0.1303, 0.2947, 0.9605], ["O", 0.13, 0.8213, 0.7081], ["Ta", 0.2434, 0.1688, 0.7741], ["O", 0.2415, 0.0638, 0.7298], ["N", 0.4707, 0.2353, 0.7008], ["Ta", 0.3177, 0.0544, 0.6912], ["O", 0.6756, 0.8703, 0.652], ["O", 0.3496, 0.3463, 0.9196], ["Be", 0.2495, 0.8329, 0.89], ["O", 0.7849, 0.16, 0.6537], ["Ta", 0.9931, 0.8017, 0.6805], ["Be", 0.3305, 0.4629, 0.9034], ["O", 0.2282, 0.0187, 0.7945], ["O", 0.3121, 0.689, 0.651], ["O", 0.2425, 0.2855, 0.8043], ["N", 0.7723, 0.3107, 0.7094], ["O", 0.8583, 0.6954, 0.9624], ["O", 0.1356, 0.0321, 0.6801], ["N", 0.4556, 0.2829, 0.7668], ["Be", 0.3726, 0.0914, 0.8975], ["O", 0.1797, 0.4759, 0.9108], ["O", 0.0169, 0.4719, 0.9591], ["O", 0.6802, 0.5088, 0.9185]]}, "structure_after_r2scan": {"lattice_angstrom": [[9.567, 5.524, 0.0], [-9.567, 5.524, 0.0], [0.0, 0.0, 45.846]], "sites_fractional": [["Ga", 0.0022, 0.5042, 0.6118], ["Ga", 0.1601, 0.8326, 0.6112], ["Ga", 0.0055, 0.0209, 0.6117], ["Ga", 0.1625, 0.3286, 0.6143], ["Ga", 0.3331, 0.6698, 0.6113], ["Ga", 0.3393, 0.1634, 0.6118], ["Ga", 0.4933, 0.4877, 0.6127], ["Ga", 0.6652, 0.8353, 0.611], ["Ga", 0.5033, 0.0021, 0.6094], ["Ga", 0.6698, 0.3385, 0.6119], ["Ga", 0.836, 0.6832, 0.6124], ["Ga", 0.8412, 0.1692, 0.6127], ["N", 0.1651, 0.6687, 0.5976], ["N", 0.3321, 0.9945, 0.5979], ["N", 0.1811, 0.1736, 0.5971], ["N", 0.3313, 0.4997, 0.5993], ["N", 0.4999, 0.832, 0.5966], ["N", 0.5023, 0.3302, 0.5968], ["N", 0.6598, 0.6632, 0.5995], ["N", 0.8308, 0.0005, 0.5972], ["N", 0.6717, 0.171, 0.5977], ["N", 0.8383, 0.513, 0.5993], ["N", 0.0012, 0.8471, 0.5977], ["N", 0.0013, 0.3376, 0.5981], ["Ga", 0.1663, 0.6667, 0.5552], ["Ga", 0.3328, 0.9994, 0.5552], ["Ga", 0.1692, 0.1681, 0.5552], ["Ga", 0.3328, 0.4994, 0.5563], ["Ga", 0.4998, 0.8327, 0.5547], ["Ga", 0.5001, 0.3326, 0.5551], ["Ga", 0.6652, 0.6656, 0.556], ["Ga", 0.8331, 0.0005, 0.555], ["Ga", 0.668, 0.1678, 0.5555], ["Ga", 0.8343, 0.502, 0.556], ["Ga", 0.0002, 0.8356, 0.5554], ["Ga", 0.0004, 0.3336, 0.5556], ["N", 0.0, 0.5, 0.5414], ["N", 0.1667, 0.8333, 0.5414], ["N", 0.0, 0.0, 0.5414], ["N", 0.1667, 0.3333, 0.5414], ["N", 0.3333, 0.6667, 0.5414], ["N", 0.3333, 0.1667, 0.5414], ["N", 0.5, 0.5, 0.5414], ["N", 0.6667, 0.8333, 0.5414], ["N", 0.5, 0.0, 0.5414], ["N", 0.6667, 0.3333, 0.5414], ["N", 0.8333, 0.6667, 0.5414], ["N", 0.8333, 0.1667, 0.5414], ["Ga", 0.0, 0.5, 0.4987], ["Ga", 0.1667, 0.8333, 0.4987], ["Ga", 0.0, 0.0, 0.4987], ["Ga", 0.1667, 0.3333, 0.4987], ["Ga", 0.3333, 0.6667, 0.4987], ["Ga", 0.3333, 0.1667, 0.4987], ["Ga", 0.5, 0.5, 0.4987], ["Ga", 0.6667, 0.8333, 0.4987], ["Ga", 0.5, 0.0, 0.4987], ["Ga", 0.6667, 0.3333, 0.4987], ["Ga", 0.8333, 0.6667, 0.4987], ["Ga", 0.8333, 0.1667, 0.4987], ["N", 0.1667, 0.6667, 0.4847], ["N", 0.3333, 1.0, 0.4847], ["N", 0.1667, 0.1667, 0.4847], ["N", 0.3333, 0.5, 0.4847], ["N", 0.5, 0.8333, 0.4847], ["N", 0.5, 0.3333, 0.4847], ["N", 0.6667, 0.6667, 0.4847], ["N", 0.8333, 1.0, 0.4847], ["N", 0.6667, 0.1667, 0.4847], ["N", 0.8333, 0.5, 0.4847], ["N", 0.0, 0.8333, 0.4847], ["N", 1.0, 0.3333, 0.4847], ["Ga", 0.1667, 0.6667, 0.442], ["Ga", 0.3333, 1.0, 0.442], ["Ga", 0.1667, 0.1667, 0.442], ["Ga", 0.3333, 0.5, 0.442], ["Ga", 0.5, 0.8333, 0.442], ["Ga", 0.5, 0.3333, 0.442], ["Ga", 0.6667, 0.6667, 0.442], ["Ga", 0.8333, 1.0, 0.442], ["Ga", 0.6667, 0.1667, 0.442], ["Ga", 0.8333, 0.5, 0.442], ["Ga", 0.0, 0.8333, 0.442], ["Ga", 1.0, 0.3333, 0.442], ["N", 0.0, 0.5, 0.4281], ["N", 0.1667, 0.8333, 0.4281], ["N", 0.0, 0.0, 0.4281], ["N", 0.1667, 0.3333, 0.4281], ["N", 0.3333, 0.6667, 0.4281], ["N", 0.3333, 0.1667, 0.4281], ["N", 0.5, 0.5, 0.4281], ["N", 0.6667, 0.8333, 0.4281], ["N", 0.5, 0.0, 0.4281], ["N", 0.6667, 0.3333, 0.4281], ["N", 0.8333, 0.6667, 0.4281], ["N", 0.8333, 0.1667, 0.4281], ["Ga", 0.0, 0.5, 0.3854], ["Ga", 0.1667, 0.8333, 0.3854], ["Ga", 0.0, 0.0, 0.3854], ["Ga", 0.1667, 0.3333, 0.3854], ["Ga", 0.3333, 0.6667, 0.3854], ["Ga", 0.3333, 0.1667, 0.3854], ["Ga", 0.5, 0.5, 0.3854], ["Ga", 0.6667, 0.8333, 0.3854], ["Ga", 0.5, 0.0, 0.3854], ["Ga", 0.6667, 0.3333, 0.3854], ["Ga", 0.8333, 0.6667, 0.3854], ["Ga", 0.8333, 0.1667, 0.3854], ["N", 0.1667, 0.6667, 0.3714], ["N", 0.3333, 1.0, 0.3714], ["N", 0.1667, 0.1667, 0.3714], ["N", 0.3333, 0.5, 0.3714], ["N", 0.5, 0.8333, 0.3714], ["N", 0.5, 0.3333, 0.3714], ["N", 0.6667, 0.6667, 0.3714], ["N", 0.8333, 1.0, 0.3714], ["N", 0.6667, 0.1667, 0.3714], ["N", 0.8333, 0.5, 0.3714], ["N", 0.0, 0.8333, 0.3714], ["N", 1.0, 0.3333, 0.3714], ["H", 0.3333, 1.0, 0.3492], ["H", 0.1667, 0.1667, 0.3492], ["H", 0.3333, 0.5, 0.3492], ["H", 0.5, 0.8333, 0.3492], ["H", 0.6667, 0.6667, 0.3492], ["H", 0.6667, 0.1667, 0.3492], ["H", 0.8333, 0.5, 0.3492], ["H", 0.0, 0.8333, 0.3492], ["H", 1.0, 0.3333, 0.3492], ["Ga", 0.9994, 0.4958, 0.9991], ["Ga", 0.1623, 0.8288, 0.9998], ["Ga", 0.0034, 0.9969, 0.9993], ["Ga", 0.1623, 0.3293, 0.0004], ["Ga", 0.3331, 0.6699, 0.0014], ["Ga", 0.3332, 0.1675, 0.0003], ["Ga", 0.5002, 0.4974, 0.0033], ["Ga", 0.664, 0.8278, 0.0003], ["Ga", 0.5007, 0.9971, 0.9993], ["Ga", 0.6627, 0.3282, 0.0006], ["Ga", 0.8313, 0.6644, 0.0011], ["Ga", 0.8312, 0.1667, 0.9997], ["N", 0.1629, 0.6631, 0.0143], ["N", 0.3327, 0.9973, 0.0124], ["N", 0.1652, 0.1648, 0.0144], ["N", 0.3305, 0.4992, 0.0131], ["N", 0.5019, 0.834, 0.015], ["N", 0.4992, 0.3294, 0.0158], ["N", 0.6667, 0.6661, 0.0153], ["N", 0.8342, 0.9981, 0.0117], ["N", 0.6643, 0.163, 0.0144], ["N", 0.8319, 0.4956, 0.013], ["N", 0.9998, 0.8321, 0.0148], ["N", 0.9977, 0.3302, 0.0145], ["Ga", 0.1655, 0.6661, 0.0566], ["Ga", 0.3335, 0.9996, 0.0558], ["Ga", 0.1664, 0.1663, 0.0566], ["Ga", 0.3323, 0.4998, 0.0565], ["Ga", 0.5007, 0.8341, 0.057], ["Ga", 0.5001, 0.3322, 0.0574], ["Ga", 0.6674, 0.6673, 0.0573], ["Ga", 0.8339, 0.0, 0.0557], ["Ga", 0.6662, 0.166, 0.0566], ["Ga", 0.8334, 0.4992, 0.0561], ["Ga", 0.0004, 0.8337, 0.0568], ["Ga", 0.9996, 0.3332, 0.0566], ["N", 0.0, 0.5, 0.0706], ["N", 0.1667, 0.8333, 0.0706], ["N", 0.0, 0.0, 0.0706], ["N", 0.1667, 0.3333, 0.0706], ["N", 0.3333, 0.6667, 0.0706], ["N", 0.3333, 0.1667, 0.0706], ["N", 0.5, 0.5, 0.0706], ["N", 0.6667, 0.8333, 0.0706], ["N", 0.5, 0.0, 0.0706], ["N", 0.6667, 0.3333, 0.0706], ["N", 0.8333, 0.6667, 0.0706], ["N", 0.8333, 0.1667, 0.0706], ["Ga", 0.0, 0.5, 0.1133], ["Ga", 0.1667, 0.8333, 0.1133], ["Ga", 0.0, 0.0, 0.1133], ["Ga", 0.1667, 0.3333, 0.1133], ["Ga", 0.3333, 0.6667, 0.1133], ["Ga", 0.3333, 0.1667, 0.1133], ["Ga", 0.5, 0.5, 0.1133], ["Ga", 0.6667, 0.8333, 0.1133], ["Ga", 0.5, 0.0, 0.1133], ["Ga", 0.6667, 0.3333, 0.1133], ["Ga", 0.8333, 0.6667, 0.1133], ["Ga", 0.8333, 0.1667, 0.1133], ["N", 0.1667, 0.6667, 0.1273], ["N", 0.3333, 1.0, 0.1273], ["N", 0.1667, 0.1667, 0.1273], ["N", 0.3333, 0.5, 0.1273], ["N", 0.5, 0.8333, 0.1273], ["N", 0.5, 0.3333, 0.1273], ["N", 0.6667, 0.6667, 0.1273], ["N", 0.8333, 1.0, 0.1273], ["N", 0.6667, 0.1667, 0.1273], ["N", 0.8333, 0.5, 0.1273], ["N", 0.0, 0.8333, 0.1273], ["N", 1.0, 0.3333, 0.1273], ["Ga", 0.1667, 0.6667, 0.17], ["Ga", 0.3333, 1.0, 0.17], ["Ga", 0.1667, 0.1667, 0.17], ["Ga", 0.3333, 0.5, 0.17], ["Ga", 0.5, 0.8333, 0.17], ["Ga", 0.5, 0.3333, 0.17], ["Ga", 0.6667, 0.6667, 0.17], ["Ga", 0.8333, 1.0, 0.17], ["Ga", 0.6667, 0.1667, 0.17], ["Ga", 0.8333, 0.5, 0.17], ["Ga", 0.0, 0.8333, 0.17], ["Ga", 1.0, 0.3333, 0.17], ["N", 0.0, 0.5, 0.1839], ["N", 0.1667, 0.8333, 0.1839], ["N", 0.0, 0.0, 0.1839], ["N", 0.1667, 0.3333, 0.1839], ["N", 0.3333, 0.6667, 0.1839], ["N", 0.3333, 0.1667, 0.1839], ["N", 0.5, 0.5, 0.1839], ["N", 0.6667, 0.8333, 0.1839], ["N", 0.5, 0.0, 0.1839], ["N", 0.6667, 0.3333, 0.1839], ["N", 0.8333, 0.6667, 0.1839], ["N", 0.8333, 0.1667, 0.1839], ["Ga", 0.0, 0.5, 0.2266], ["Ga", 0.1667, 0.8333, 0.2266], ["Ga", 0.0, 0.0, 0.2266], ["Ga", 0.1667, 0.3333, 0.2266], ["Ga", 0.3333, 0.6667, 0.2266], ["Ga", 0.3333, 0.1667, 0.2266], ["Ga", 0.5, 0.5, 0.2266], ["Ga", 0.6667, 0.8333, 0.2266], ["Ga", 0.5, 0.0, 0.2266], ["Ga", 0.6667, 0.3333, 0.2266], ["Ga", 0.8333, 0.6667, 0.2266], ["Ga", 0.8333, 0.1667, 0.2266], ["N", 0.1667, 0.6667, 0.2406], ["N", 0.3333, 1.0, 0.2406], ["N", 0.1667, 0.1667, 0.2406], ["N", 0.3333, 0.5, 0.2406], ["N", 0.5, 0.8333, 0.2406], ["N", 0.5, 0.3333, 0.2406], ["N", 0.6667, 0.6667, 0.2406], ["N", 0.8333, 1.0, 0.2406], ["N", 0.6667, 0.1667, 0.2406], ["N", 0.8333, 0.5, 0.2406], ["N", 0.0, 0.8333, 0.2406], ["N", 1.0, 0.3333, 0.2406], ["H", 0.3333, 1.0, 0.2628], ["H", 0.1667, 0.1667, 0.2628], ["H", 0.3333, 0.5, 0.2628], ["H", 0.5, 0.8333, 0.2628], ["H", 0.6667, 0.6667, 0.2628], ["H", 0.6667, 0.1667, 0.2628], ["H", 0.8333, 0.5, 0.2628], ["H", 0.0, 0.8333, 0.2628], ["H", 1.0, 0.3333, 0.2628], ["O", 0.5148, 0.9717, 0.6488], ["O", 0.4422, 0.5632, 0.762], ["N", 0.8423, 0.9059, 0.8774], ["O", 0.3412, 0.724, 0.963], ["O", 0.5481, 0.3987, 0.8298], ["Ta", 0.4026, 0.7305, 0.8303], ["Ta", 0.0785, 0.5955, 0.7929], ["Be", 0.7485, 0.1448, 0.8217], ["O", 0.1316, 0.6775, 0.7532], ["O", 0.6314, 0.4751, 0.7268], ["O", 0.3159, 0.4225, 0.8702], ["O", 0.4372, 0.5652, 0.821], ["Be", 0.2914, 0.6401, 0.8999], ["Ta", 0.1638, 0.152, 0.9344], ["N", 0.6522, 0.9916, 0.9122], ["O", 0.3317, 0.1984, 0.9611], ["O", 0.4351, 0.6477, 0.9115], ["Be", 0.8041, 0.6442, 0.9313], ["O", 0.9223, 0.9018, 0.7098], ["O", 0.0551, 0.5647, 0.8328], ["O", 0.7097, 0.063, 0.7917], ["O", 0.7947, 0.092, 0.8491], ["Ta", 0.5769, 0.2908, 0.802], ["O", 0.6312, 0.2958, 0.9603], ["O", 0.5264, 0.7821, 0.7888], ["O", 0.9725, 0.6962, 0.7926], ["O", 0.223, 0.0655, 0.9089], ["O", 0.526, 0.4857, 0.9649], ["O", 0.9764, 0.4161, 0.7802], ["O", 0.6259, 0.8013, 0.9604], ["Be", 0.537, 0.6268, 0.7925], ["Ta", 0.2741, 0.9955, 0.835], ["Be", 0.749, 0.923, 0.8414], ["O", 0.1843, 0.5819, 0.6993], ["Be", 0.1287, 0.6388, 0.8596], ["O", 0.8662, 0.6181, 0.693], ["O", 0.0329, 0.2056, 0.6979], ["Be", 0.7651, 0.8402, 0.7177], ["Ta", 0.5188, 0.3663, 0.9364], ["O", 0.6861, 0.7101, 0.6978], ["Ta", 0.6145, 0.2707, 0.7314], ["O", 0.3978, 0.4842, 0.7012], ["Be", 0.3935, 0.8415, 0.6635], ["O", 0.0428, 0.9884, 0.9589], ["Ta", 0.8348, 0.0606, 0.8892], ["O", 0.3685, 0.9036, 0.6925], ["Be", 0.8247, 0.3381, 0.7868], ["O", 0.8196, 0.1907, 0.96], ["O", 0.2833, 0.6595, 0.8652], ["Ta", 0.0148, 0.3433, 0.9324], ["Be", 0.7231, 0.7743, 0.6668], ["O", 0.6775, 0.6262, 0.792], ["Ta", 0.8169, 0.3409, 0.6702], ["O", 0.2707, 0.6302, 0.7933], ["Be", 0.6627, 0.0027, 0.6565], ["Ta", 0.5095, 0.8155, 0.9342], ["O", 0.4615, 0.4243, 0.6514], ["Ta", 0.3624, 0.3688, 0.837], ["O", 0.7145, 0.9184, 0.737], ["O", 0.4744, 0.1144, 0.8147], ["N", 0.0765, 0.9021, 0.844], ["O", 0.204, 0.4036, 0.6575], ["Be", 0.1786, 0.5429, 0.6662], ["O", 0.2435, 0.2854, 0.7382], ["O", 0.3196, 0.8466, 0.8244], ["O", 0.0054, 0.4764, 0.6531], ["Ta", 0.2393, 0.7377, 0.7208], ["Be", 0.3885, 0.6758, 0.769], ["O", 0.3035, 0.7824, 0.9154], ["Be", 0.356, 0.4437, 0.6698], ["O", 0.8443, 0.7688, 0.6497], ["O", 0.9372, 0.7704, 0.9161], ["O", 0.3731, 0.1473, 0.6515], ["N", 0.0112, 0.169, 0.9127], ["O", 0.75, 0.2859, 0.8167], ["Be", 0.724, 0.5925, 0.7052], ["N", 0.6679, 0.3485, 0.6531], ["O", 0.8273, 0.8915, 0.8165], ["Ta", 0.6632, 0.1582, 0.9328], ["O", 0.5125, 0.1893, 0.9132], ["Be", 0.0788, 0.2482, 0.6669], ["O", 0.0404, 0.0707, 0.7595], ["O", 0.5593, 0.0818, 0.744], ["O", 0.0955, 0.7254, 0.8807], ["O", 0.5784, 0.8387, 0.8446], ["O", 0.7152, 0.3521, 0.7685], ["Ta", 0.4376, 0.4302, 0.7358], ["Be", 0.5021, 0.302, 0.6643], ["Ta", 0.95, 0.7991, 0.8738], ["O", 0.1112, 0.8059, 0.6505], ["O", 0.8151, 0.6572, 0.8495], ["O", 0.0215, 0.1599, 0.6393], ["O", 0.3177, 0.1807, 0.849], ["Be", 0.004, 0.8175, 0.9485], ["O", 0.3408, 0.9746, 0.8751], ["Be", 0.237, 0.758, 0.9466], ["O", 0.4082, 0.787, 0.7437], ["Ta", 0.843, 0.7354, 0.8113], ["O", 0.1401, 0.8057, 0.9594], ["O", 0.8356, 0.2794, 0.9103], ["Ta", 0.0798, 0.0929, 0.7193], ["Ta", 0.6022, 0.9473, 0.7619], ["O", 0.5273, 0.9981, 0.9584], ["O", 0.1259, 0.2943, 0.9605], ["O", 0.1307, 0.8229, 0.7082], ["Ta", 0.2365, 0.1692, 0.7746], ["O", 0.2401, 0.0632, 0.7297], ["N", 0.4684, 0.2361, 0.7011], ["Ta", 0.3169, 0.0546, 0.6912], ["O", 0.6773, 0.8703, 0.6523], ["O", 0.3446, 0.3464, 0.9197], ["Be", 0.2464, 0.832, 0.8898], ["O", 0.7841, 0.1608, 0.6539], ["Ta", 0.9924, 0.7999, 0.6809], ["Be", 0.3212, 0.4594, 0.9032], ["O", 0.2246, 0.0187, 0.7945], ["O", 0.3131, 0.6884, 0.6514], ["O", 0.2309, 0.2819, 0.8052], ["N", 0.7724, 0.3098, 0.7094], ["O", 0.8563, 0.6944, 0.9625], ["O", 0.1351, 0.0334, 0.6802], ["N", 0.449, 0.282, 0.7679], ["Be", 0.3677, 0.0918, 0.8969], ["O", 0.1767, 0.4776, 0.911], ["O", 0.0162, 0.474, 0.9594], ["O", 0.6765, 0.5104, 0.9188]]}, "definitions": "The barrier for holes is the channel's valence edge less the insulator's, and that for electrons is the insulator's conduction edge less the channel's. By our own rule, the glass's valence edge passes over one filled level for every 20 anions, which in oxides usually puts it 0.2 to 0.7 eV under the highest, and with nitrogen can put it further. Its conduction edge passes over up to as many empty levels that are spread over fewer than ten atoms.", "run_times": ["r²SCAN and HSE06 on the channel's crystal (4 atoms): 11 s on 16 vCPUs (Intel Xeon).", "melt, quench and vibrations of the glass with PET-MAD, 6 runs (112 atoms): 2,240 to 4,378 s each on 4 vCPUs (AMD EPYC).", "r²SCAN relaxation of the glass in the DFT code, 6 runs (112 atoms): 217 to 335 s each on 16 vCPUs (Intel Xeon).", "levels of the glass in the DFT code, once with HSE06 and twice with dielectric-dependent PBE0, 6 runs (112 atoms): 156 to 356 s each on 16 vCPUs (AMD EPYC, Intel Xeon).", "melt and quench of the insulator on the channel with PET-MAD, 10 runs (294 atoms): 914 to 3,107 s each on 16 vCPUs (AMD EPYC, Intel Xeon).", "r²SCAN relaxation of the stack in the DFT code, 10 runs (384 atoms): 375 to 1,155 s each on 16 vCPUs (AMD EPYC, Intel Xeon)."]}